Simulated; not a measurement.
{"formula": "Co3Sn5Ge", "space_group": "C2/m", "property": "plasma frequency and Fermi velocity", "method": {"name": "r²SCAN", "program": "The DFT code and BoltzTraP2 26.3.1", "known_error": "In our tests on 28 metals, its plasma frequencies missed the measured ones by 13% in the median and were mostly too high, most of all in the magnets Fe and FeSn, at 1.7 and 2.6 times the measured."}, "notes": ["BoltzTraP2 interpolated the bands from 3355 irreducible k-points. The sums over the Fermi surface are at 300 K, without spin–orbit coupling. The plasma frequency is Drude's, unscreened. All electrons are taken to have one mean free path λ, which isn't calculated. Correlations that make electrons heavier are left out.", "These are the figures of the magnetic order that is given, and can change much with that order.", "The remaining notes are on the crystal's structure and ground state.", "r²SCAN puts the magnetic metals Cr, Fe and Co too low in energy beside many of their compounds, so one that has been made can seem unstable, most of all where that element is among its competing phases. r²SCAN puts grey tin, the reference for Sn, about 0.1 eV per atom too far below white tin, the metal (against the real difference in Mehl et al., arXiv:2010.07168). So a metal's formation energy can be about 0.1 eV too high for each Sn atom, as our fit to measured intermetallics also finds, with a wide scatter. That changes its energy above the hull only where elemental Sn is a competing phase.", "r²SCAN can give a metal moments that are too large, or that the real one lacks, and can choose the wrong order."], "values": {"plasma_frequency_eV": 3.06, "rms_fermi_velocity_1e5_m_per_s": 5.23, "resistivity_times_mean_free_path_1e-16_ohm_m2": 35.7, "lowest_plasma_frequency_eV": 2.81, "highest_plasma_frequency_eV": 3.41, "resistivity_times_mean_free_path_along_best_axis_1e-16_ohm_m2": 29.0, "resistivity_times_mean_free_path_along_worst_axis_1e-16_ohm_m2": 41.9, "spin_polarisation_of_current_percent": 98}, "structure": {"cell": {"a": 10.832, "b": 8.729, "c": 9.088, "beta": 120.25}, "sites": [["Co", "2a", 0, 0, 0], ["Co", "2c", 0, 0, 0.5], ["Co", "4i", 0.3016, 0, 0.3151], ["Co", "4i", 0.3372, 0, 0.8264], ["Sn", "4g", 0, 0.2841, 0], ["Sn", "4i", 0.2337, 0, 0.0115], ["Sn", "4i", 0.4413, 0, 0.6358], ["Sn", "8j", 0.1732, 0.2178, 0.6601], ["Ge", "4i", 0.0853, 0, 0.3042]], "relaxed_in": "r²SCAN", "starting_structure": "a calculated one from the Alexandria database"}, "ground_state": {"method": "r²SCAN", "program": "dft", "energy_above_hull_meV_per_atom": 110, "magnetic_order": "ferromagnetic"}, "notes_on_the_results": {"notes": ["The plasma frequency is 3.41 eV along [101], 2.93 at 11° from [10−1] and 2.81 along b, with a root mean square of 3.06.", "The resistivity times λ is 29.0 × 10⁻¹⁶ Ω m² along [101], 39.1 at 10° from [10−1] and 41.9 along b, with a harmonic mean of 35.7.", "The mean plasma frequency is 3.05 eV for the majority spin and 0.29 eV for the minority spin, which add in squares. In these sums the two spins have 0.16 and 0.11 states per eV and atom, with root-mean-square velocities of 6.86 and 0.77 × 10⁵ m/s. With one relaxation time, the current's spin polarisation is 98%, in favour of the majority spin."]}, "run_times": {"this_property": ["r²SCAN single point with band energies, 18 runs (18 atoms, 384 k-points, spin-polarised): from 93 s (bands at 65 k-points) to 3.5 min (bands at 403 k-points) on 16 vCPUs (AMD EPYC), summing to 46 min.", "BoltzTraP2, band interpolation and Boltzmann transport, 4 runs (18 atoms, 13 bands): from 4 s (65 irreducible k-points) to 13 s (1,208 irreducible k-points) on 4 vCPUs (AMD EPYC), summing to 31 s.", "BoltzTraP2, band interpolation and Boltzmann transport (18 atoms, 13 bands, 3,355 irreducible k-points): 37 s on 32 vCPUs (AMD EPYC).", "Together these used 13 vCPU-hours."]}}